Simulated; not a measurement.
{"formula": "Sr3(PO4)2", "space_group": "R-3m", "property": "point defect", "of": {"defect": "Y on Sr's site", "site": ["Sr", "3a", 0, 0, 0]}, "method": {"name": "r²SCAN supercell at one k-point, searched from several starting structures in PBEsol, corrected for its size, and set against HSE06's band edges", "program": "VASP 6.6.1, with our DFT code for the band edges and the permittivity, and pydefect 0.10.1 for the correction", "known_error": "Twenty donors' levels were 0.15 eV from measured ones on average, but the seven deeper than 0.1 eV were 0.4 off and the worst 1.4; formation energies were 0.5 eV off for Schottky and Frenkel pairs, nearly all in halides, and a like calculation of neutral oxygen vacancies was 0.8 eV off."}, "notes": ["The remaining notes are on the crystal's structure and ground state.", "The gap in r²SCAN is typically 20 to 30% too narrow, by our tests."], "values": {"host_band_gap_eV": 7.44, "stable_charges": [1, -1, -3], "transition_levels": [{"charges": "+1/-1", "above_valence_band_eV": 6.14, "below_conduction_band_eV": 1.3}, {"charges": "-1/-3", "above_valence_band_eV": 6.55, "below_conduction_band_eV": 0.89}], "formation_energy_with_fermi_level_at_valence_band_top_eV": {"+1": -3.41, "0": 3.06, "-1": 8.86, "-2": 15.63, "-3": 21.96}, "formation_energy_with_fermi_level_in_mid_gap_eV": 0.31, "growth_for_these_energies": {"favours_the_defect": "most", "chemical_potentials_from_elements_at_0_K_eV": {"Y": -3.66, "Sr": -2.94}, "in_equilibrium_with": ["solid Y₂O₃ from the Materials Project", "solid YP from the Materials Project", "solid YPO₄ from the Materials Project"]}, "capture_of_a_carrier": {"charge_before": -1, "captures": "hole", "zero_phonon_line_eV": 5.8, "relaxation_energy_eV": 3.04, "mean_phonon_energy_meV": 43, "huang_rhys_factor": 70.7, "classical_barrier_to_nonradiative_capture_eV": 0.63, "emission_peak_if_radiative_eV": 2.76, "emission_width_at_300_K_eV": 1.03}}, "structure": {"cell": {"a": 5.391, "c": 19.821}, "sites": [["Sr", "3a", 0, 0, 0], ["Sr", "6c", 0, 0, 0.2066], ["P", "6c", 0, 0, 0.4067], ["O", "6c", 0, 0, 0.3294], ["O", "18h", 0.156, 0.844, 0.5668]], "relaxed_in": "r²SCAN", "starting_structure": "a measured one from the Crystallography Open Database"}, "ground_state": {"method": "r²SCAN", "program": "our DFT code", "energy_above_hull_meV_per_atom": 0, "magnetic_order": "none"}, "notes_on_the_results": {"notes": ["Charges from +1 to −3 were calculated, in a supercell of 78 atoms whose images lie 10.6 Å apart. There, at one mean-value k-point, away from Γ, VASP relaxed 22 defect structures with PBEsol, and then, with r²SCAN, the best at each charge that the defect held. A relaxation stops, often at its first step in the second functional, once it is predicted to gain under 4 meV more in the first or 8 meV in the second, and that gain is counted. One that runs out of steps may have up to 50 meV left. The size correction (after Kumagai and Oba) uses a static permittivity of 8.3 to 19.8 by axis. Of two sites it is on the one that is lowest at a charge of +1, by 0.40 eV in PBEsol. Its other charges were started only there, and on another site its levels may differ.", "Aligned by the mean electrostatic potential, HSE06's valence-band top lies 0.83 eV below r²SCAN's, and its conduction-band bottom 0.17 eV above r²SCAN's, whose gap is 6.44 eV with the supercell's settings. Unless it is said below, a deep level stays put while those edges move, so its depth changes by that edge's shift.", "The level (+1/−1) takes more than one electron at once (negative U), and there the charge 0 lies 0.33 eV higher. The level (−1/−3) takes more than one electron at once (negative U), and there the charge −2 lies 0.22 eV higher.", "At a charge of +1, it has 10 O at 2.38 to 3.24 Å, where Sr had 12 O at 2.58 to 3.11 Å (of which 2 O are now 3.64 Å away), and lies 0.3 Å off the site. At a charge of −1, it has 7 O at 2.12 to 3.12 Å, where Sr had 12 O at 2.58 to 3.11 Å (of which 5 O are now 2.93 to 3.80 Å away), and lies 0.5 Å off the site, and one O atom has moved 1.0 Å away from the defect's site. At a charge of −3, it has 8 O at 2.19 to 3.21 Å, where Sr had 12 O at 2.58 to 3.11 Å (of which 4 O are now 3.59 to 4.00 Å away), and lies 0.4 Å off the site, and 2 O atoms have moved 1.1 to 1.2 Å off their sites.", "At a charge of −1 the defect can capture a hole from the valence-band top, which frees 5.80 eV. The atoms then move, by 10.4 amu^½ Å in mass-weighted distance, and give 3.04 eV to phonons, so the emission peaks at 2.76 eV. Of that relaxation, 0.49 eV is the correction for the cell's size, mostly for the ions' polarisation beyond it. The motion and its forces are only those within the cell. By the forces that set off that motion, the phonons' mean energy is 43 meV, and so the Huang–Rhys factor is 71. That makes the band 0.85 eV wide at half its height in the cold, and 1.03 eV at 300 K. The two states' parabolas cross 0.63 eV up, which is the classical barrier to capture without light. Any error in HSE06's gap passes into these energies. This capture is at the level (0/−1), 5.80 eV above the valence-band top and 1.64 eV below the conduction-band bottom. That isn't among the levels above, since the state at a charge of 0 misses being stable by 0.33 eV where it comes nearest. In that state, with one unpaired electron and 86% of the atoms' spin on one Y, it has 8 O at 2.46 to 2.76 Å, where Sr had 12 O at 2.58 to 3.11 Å (of which 4 O are now 3.44 to 3.47 Å away). Stiff modes rule the phonons' mean energy, so the Huang–Rhys factor is a lower bound. The hole is taken from its band's edge, though by this method it first traps itself in this crystal, by 0.99 eV, which would lower the zero-phonon line by as much. In our tests in GaN, this method's emission peaks were 0.15 to 0.9 eV too low.", "O₂ is taken as no richer than at 1000 K and 1 bar, and all else is at 0 K. With the Fermi level less than 3.41 eV above the valence-band top, or less than 0.12 eV below the conduction-band bottom, its energy is below zero, so it would form until it had pushed the Fermi level back.", "This Y has its usual valence at a charge of +1, so at −1 and −3 the last electrons may be trapped on the host's atoms beside it. Only the nearest neighbours are listed, so longer bonds may be left out. Where Y has a partly filled d shell, its levels are less sure, since r²SCAN misplaces such a shell. HSE06 often makes so wide a gap too narrow, by a few tenths of an eV or, in the widest, by over 2 eV, so levels may lie further from one edge or both than is given, and one just inside the true gap may be missed. The edges' error also passes into the formation energies of charged states, and of those with a shallow or localised carrier."]}, "run_times": {"this_property": ["Our DFT code, r²SCAN single point (13 atoms, 108 k-points): 6 s on 4 vCPUs (AMD EPYC).", "Our DFT code, HSE06 single point with band energies (13 atoms, 36 k-points, bands at 3 k-points): 30 s on 16 vCPUs (AMD EPYC).", "Our DFT code, r²SCAN single point with band energies (13 atoms, 128 k-points, bands at 4 k-points): 10 s on 4 vCPUs (AMD EPYC).", "Our DFT code, r²SCAN DFPT Γ-point phonons, permittivity and Born charges with their ground state (13 atoms, 108 k-points, further k-points of its own for the field's response): 18 s on 16 vCPUs (AMD EPYC).", "pydefect, finite-size charge corrections, 25 runs: 2 to 4 s each on 4 vCPUs (AMD EPYC), summing to 67 s.", "Its runs, timed or not, include those on the perfect crystal, and any on an element, but not those behind its hull of competing phases."]}}